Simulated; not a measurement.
{"formula": "HfNbCoSi2", "space_group": "C2/m", "property": "magnetic moments under pressure", "method": {"name": "r²SCAN, from cells of slightly less and more volume with the shape and atoms relaxed, at 0 K", "program": "dft", "known_error": "In our tests of r²SCAN on three strongly magnetic metals, the net moment's fall with pressure was within 12% of the measured one in two of them, but three times too small in YFe₂, and in 29 crystals whose d ln m/d ln V was 1 or more, another meta-GGA found no magnetic order in half, and typically differed by a factor of two in the rest."}, "notes": ["The values leave out spin–orbit coupling.", "The remaining notes are on the crystal's structure and ground state.", "r²SCAN puts the magnetic metals Cr, Fe and Co too low in energy beside many of their compounds, so one that has been made can seem unstable, most of all where that element is among its competing phases.", "r²SCAN can give a metal moments that are too large, or that the real one lacks, and can choose the wrong order."], "structure": {"cell": {"a": 9.552, "b": 3.851, "c": 9.203, "beta": 119.13}, "sites": [["Hf", "4i", 0.0055, 0, 0.1783], ["Nb", "4i", 0.1873, 0, 0.5972], ["Co", "4i", 0.2788, 0, 0.1285], ["Si", "4i", 0.3528, 0, 0.9248], ["Si", "4i", 0.4827, 0, 0.6187]], "relaxed_in": "r²SCAN", "starting_structure": "a calculated one from the Open Quantum Materials Database"}, "values": {"log_moment_slope_with_log_volume": 3.51, "hydrostatic_bulk_modulus_GPa": 188}, "ground_state": {"method": "r²SCAN", "program": "dft", "energy_above_hull_meV_per_atom": 27, "magnetic_order": "antiferromagnetic"}, "notes_on_the_results": {"notes": ["With 2% less and more volume (steps of 0.02 in ln V), and the shape and atoms relaxed, in the same magnetic order, the pressure changes by +3.92 and −3.61 GPa, which is a bulk modulus of 188 GPa. Each 1% of volume changes a by 0.30%, b by 0.37% and c by 0.34%, and the angles too.", "The integral of the spin density's size, which is 0.22 μB per atom, changes by −7.16% when squeezed and by +6.87% when stretched, so d ln m/d ln V is 3.51."]}, "run_times": {"this_property": ["r²SCAN relaxation in a fixed cell, 9 runs (20 atoms, 320 k-points, spin-polarised): from 79 s (3 steps) to 5.7 min (4 steps) on 16 vCPUs, summing to 29 min."]}}